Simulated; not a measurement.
{"defect": "a vacancy of Si", "place": "1.8 Å into the Si from interface 1, the upper (001) face of Si under HfSiO₄", "stack": "HfSiO₄ on Si(001)", "series": ["the Si vacancy in a stack of HfSiO₄ on Si(001), by its depth at interface 1, the upper (001) face of Si under HfSiO₄"], "model": "The clean cell has 234 atoms and is 10.9 × 10.9 Å in the plane. It repeats 17 Å of Si and 16 Å of amorphous HfSiO₄, with no vacuum. The cell is a periodic stack of 17 Å of Si(001), at its own r²SCAN lattice in the plane, and 16 Å of amorphous HfSiO₄, of about 5.5 g/cm³. The channel's two faces have 24 Si–O and 4 Si–H bonds, and 2 Si–Si between their own atoms. The film has just enough oxygen to close every shell. The learned potentials NEP89 and PET-MAD melted the film and cooled it over about 160 ps, with restraints that kept the faces' chosen bonds, the layers and a small dipole, and kept it from crystallising. It was chosen from several such quenches for a clean gap and a weak field in the channel, in r²SCAN. r²SCAN made and undid 24 defects in it, to let it settle, and relaxed its atoms and its period. A real interface has many local structures, and this is only one model.", "method": "Plane-wave PAW DFT in our DFT code, with waves that fade out about a cutoff of 510 eV and end at 561, the one k-point (¼, ¼, ¼) and 0.01 eV of Gaussian smearing. The meta-GGA r²SCAN and the screened hybrid HSE06 each relaxed all the atoms, at a fixed lattice. The learned potential PET-MAD, which knows no charge, relaxed 74 starts near this site and proposed 32 forms. Rough neutral single points, and then the relaxed states' orbitals, suggested which charges could be stable with the Fermi level between about -1.6 and 2.7 eV on HSE06's scale below. No charge past ±4 was tried, nor past ±2 in a cell that differs from the clean one only by an O atom or an added H. r²SCAN relaxed the likeliest forms, and some that were built by rule, with the charge +4, +3, +2, +1, 0, −1, −2, −3 or −4. In each charge that it held, it also relaxed any new form among the lowest two that another learned potential found from those forms and 32 or more distortions. That search had two rounds, whose starts and forms are counted together, repeats included. The second had more and other distortions, and handed up to twice as many forms to r²SCAN. In the end each charge's Gaussian was moved across the layers from the defect's centre, by its fitted dipole over that charge and by 4 Å at most. The dipole was fitted again there, and that correction is the one used unless it gave a lower energy. The forms were then ranked again. HSE06 relaxed the lowest of them and further starts, with the charge +2, +1, 0, −1 or −2. Each charge's lowest state was then solved again, in every functional, with a free spin and a search for lower electronic states. A charge counts only if it stays at the defect. Its periodic images are removed by this study's own solution of Komsa and Pasquarello's model, with a Gaussian charge and a fitted dipole between layers of calculated permittivity, lined up at the far atoms. As a check, HSE06 relaxed each state again in a cell of twice the area, without that search. A layer's band edges are calculated apart, in the same functional on a k-mesh, and lined up by the potential at its inner atoms. They are the bulk material's, and lack a thin layer's confinement, though a monolayer's are those of the lone sheet. A crystal's have r²SCAN's shift from spin–orbit coupling, which nothing else has, and a glass's lie in the tails of its bands. No energy has vibrations or temperature.", "known_errors": "Against 10 measured levels of dangling bonds at Si and SiC under SiO₂, HSE06 was 0.58 eV off on average (28% of the gap). That failed our check, as it did no better between like cases than predicting no change. On Si its +1/0 levels were on average 0.31 eV too low (28%), and its 0/−1 levels 0.13 eV too high (12%). On SiC those of a C adatom over a second-layer C, which may not be the measured centre, were 2.01 eV too high (62%). Against 46 measured levels of main-group defects in bulk crystals, placed in the middle of such stacks' channels, HSE06 gave a value for 43, and was 0.13 eV off on average (7% of the gap). That missed our marks, but beat predicting no change between like cases. Against 24 measured levels of transition metals placed likewise, HSE06 was 0.18 eV off on average (13% of the gap). That passed our check. Against 9 measured levels in insulators, which are less surely assigned, HSE06 gave a value for 7, and was 0.54 eV off on average (8% of the insulator's calculated gap), mostly too low. That missed our marks, but beat predicting no change between like cases. Against 36 measured valence offsets at insulators, HSE06 was 0.73 eV off on average (36% of their size), mostly too low. That missed our marks, but beat predicting no change between like cases. HSE06's isotropic hyperfine couplings were a median of 22% from 9 measured ones. That missed our marks, but beat predicting no change between like cases. A 4×4 k-mesh moved r²SCAN's formation energies of seven defects by up to 0.03 eV (about 1%) in a stack on Si that is 12 Å wide, and a Si vacancy's by 0.18 eV (about 5%) in one of 11 Å. The search for forms had one round unless the method says two, and it can miss a lower one, above all in a glass. After one round, a harder search put some charge over 0.1 eV lower in r²SCAN in 18 of 70 random defects, by 0.55 eV on average (19% of those formation energies) and up to 1.3. After two, a third round did so in 8 of 50 others, by 0.47 eV on average (23% of those formation energies) and up to 1.0. A state with fewer than two unpaired electrons had our DFT code's light search for lower electronic states, and its standard one lowered none of 180 such states. In 139 defects, VASP's r²SCAN levels on the same structures differed by 0.02 eV on average (0.8% of the first layer's HSE06 gap).", "notes": ["In r²SCAN charge +2 lies 1.67 eV lower, by its relaxation alone, once the defect has moved to a site nearby, which isn't counted here.", "In r²SCAN charge −1 lies 0.32 eV lower, by its relaxation alone, once the defect has moved to a site nearby, which isn't counted here.", "In HSE06's charge +2, +1 and 0 a neighbouring O has moved into the vacant site and left its own, which makes another defect. So a level between such a charge and another joins two different defects.", "In HSE06's charge −1 and −2 a neighbouring Si has moved into the vacant site and left its own, which makes another defect. So a level between such a charge and another joins two different defects.", "In HSE06 these atoms have left their sites in the clean stack, by up to 3.3 Å: in charge 0, O107. The energies and levels of such a charge include that rearrangement.", "In HSE06's charge −1 the defect's rebonding has left Si95 short of a bond, about 4 Å away and 1.7 Å into the Si from interface 1, the upper (001) face of Si under HfSiO₄. In charge −1 an unpaired electron is centred there. A carrier on such an atom counts as staying at the defect, but the place given doesn't follow it there.", "A cell of twice the area moves HSE06's energy of charge −1 by +0.21 eV and −2 by +0.35 eV, so the values aren't converged to better than that.", "In a cell of twice the area, charge −1 and −2 relaxed to other bonds, which is part of its change there."], "conventions": "Edges, levels and orbitals count from each functional's own valence edge of Si, where that layer comes nearest to the defect. A formation energy has the Fermi level there, and exchanges atoms with Si. A solid element has its r²SCAN structure, a dense k-mesh, and no spin unless it's Cr, Mn, Fe, Co or Ni. Atoms keep their numbers in the clean stack. The near atoms' places count from the defect's centre, with z across the layers. Each is at its periodic image nearest that, so a bond may cross the cell's edge. An IAO charge is an atom's charge in our DFT code's intrinsic atomic orbitals. A distortion includes any shift of whole layers against each other, which so small a cell can exaggerate.", "the_site_in_the_clean_stack_in_HSE06": {"atoms": [{"atom": "Si90", "bonds_angstrom": ["Si 2.332", "Si 2.356", "Si 2.380", "Si 2.402"], "bond_angles_degrees": [104.8, 105.9, 108.1, 108.5, 109.7, 119.0], "iao_charge": -0.18}], "distances_between_its_neighbours_angstrom": [3.74, 3.77, 3.83, 3.84, 3.85, 4.12]}, "band_edges_eV": {"HSE06": {"Si": {"valence": 0.0, "conduction": 1.13}, "amorphous HfSiO₄": {"valence": -2.77, "conduction": 3.12}}, "HISS": {"Si": {"valence": 0.0, "conduction": 1.41}, "amorphous HfSiO₄": {"valence": -3.18, "conduction": 3.56}}, "TASK": {"Si": {"valence": 0.0, "conduction": 1.0}, "amorphous HfSiO₄": {"valence": -2.52, "conduction": 3.19}}, "r²SCAN": {"Si": {"valence": 0.0, "conduction": 0.76}, "amorphous HfSiO₄": {"valence": -2.23, "conduction": 2.52}}, "G₀W₀ from HSE06, in the bulk crystal, on HSE06's scale, with no like correction to the defect's levels": {"known_error": "G₀W₀'s edges aren't shown to be better than the hybrids'. It has no vertex terms or vibrations, its gap of Si is 1.41 eV, or 26% over the 1.12 measured at room temperature, and a start from r²SCAN made seven crystals' gaps 6 to 15% narrower.", "Si": {"valence": -0.55, "conduction": 0.86}}}, "lowest held charges as the Fermi level rises through the gap of Si": {"HSE06": ["+2", "+1", "0", "−2"], "HISS": ["+2", "+1", "0", "−1", "−2"], "TASK": ["+1", "−1", "−2"], "r²SCAN": ["+1", "0", "−1", "−2"]}, "charge_transition_levels": [{"charges": "+2/+1", "eV": {"HSE06": 0.01, "HISS": 0.09, "TASK": -0.21, "r²SCAN": -0.19}, "against Si": {"in the gap": ["HSE06", "HISS"], "under the valence edge": ["TASK", "r²SCAN"]}, "in_HSE06": {"both_charges_can_be_the_lowest": true, "mass_weighted_distortion_angstrom_root_u": 2.6, "from the edges of Si, eV": {"over_valence": 0.01, "under_conduction": 1.11}, "from the edges of amorphous HfSiO₄, eV": {"over_valence": 2.79, "under_conduction": 3.11}, "at the fixed atoms of charge +2": {"vertical_level_eV": 0.21, "relaxation_energy_eV": 0.19}, "eV in a cell of twice the area": 0.01}}, {"charges": "+1/0", "eV": {"HSE06": 0.65, "HISS": 0.95, "TASK": 0.52, "r²SCAN": 0.43}, "against Si": {"in the gap": ["HSE06", "HISS", "TASK", "r²SCAN"]}, "in_HSE06": {"both_charges_can_be_the_lowest": true, "mass_weighted_distortion_angstrom_root_u": 3.1, "from the edges of Si, eV": {"over_valence": 0.65, "under_conduction": 0.47}, "from the edges of amorphous HfSiO₄, eV": {"over_valence": 3.43, "under_conduction": 2.47}, "at the fixed atoms of charge +1": {"vertical_level_eV": 0.88, "relaxation_energy_eV": 0.23}, "at the fixed atoms of charge 0": {"vertical_level_eV": 0.28, "relaxation_energy_eV": 0.37}, "eV in a cell of twice the area": 0.66}}, {"charges": "0/−1", "eV": {"HSE06": 0.99, "HISS": 1.23, "TASK": 0.13, "r²SCAN": 0.55}, "against Si": {"in the gap": ["HSE06", "HISS", "TASK", "r²SCAN"]}, "in_HSE06": {"both_charges_can_be_the_lowest": false, "mass_weighted_distortion_angstrom_root_u": 20.1, "note": "The two charges differ in their bonds, so the distortion and any relaxation energy include that rebonding, which may have a barrier.", "from the edges of Si, eV": {"over_valence": 0.99, "under_conduction": 0.14}, "from the edges of amorphous HfSiO₄, eV": {"over_valence": 3.76, "under_conduction": 2.13}, "at the fixed atoms of charge 0": {"vertical_level_eV": 1.24, "relaxation_energy_eV": 0.25}, "eV in a cell of twice the area": 1.16}}, {"charges": "0/−2", "eV": {"HSE06": 0.91, "HISS": 1.23, "TASK": 0.42, "r²SCAN": 0.57}, "against Si": {"in the gap": ["HSE06", "HISS", "TASK", "r²SCAN"]}, "in_HSE06": {"both_charges_can_be_the_lowest": true, "mass_weighted_distortion_angstrom_root_u": 20.1, "note": "The two charges differ in their bonds, so the distortion and any relaxation energy include that rebonding, which may have a barrier.", "from the edges of Si, eV": {"over_valence": 0.91, "under_conduction": 0.21}, "from the edges of amorphous HfSiO₄, eV": {"over_valence": 3.69, "under_conduction": 2.21}, "eV in a cell of twice the area": 1.07}}, {"charges": "−1/−2", "eV": {"HSE06": 0.84, "HISS": 1.23, "TASK": 0.71}, "against Si": {"in the gap": ["HSE06", "HISS", "TASK", "r²SCAN"]}, "in_HSE06": {"both_charges_can_be_the_lowest": false, "mass_weighted_distortion_angstrom_root_u": 3.3, "note": "The two charges differ in their bonds, so the distortion and any relaxation energy include that rebonding, which may have a barrier.", "from the edges of Si, eV": {"over_valence": 0.84, "under_conduction": 0.29}, "from the edges of amorphous HfSiO₄, eV": {"over_valence": 3.61, "under_conduction": 2.29}, "at the fixed atoms of charge −1": {"vertical_level_eV": 1.26, "relaxation_energy_eV": 0.42}, "at the fixed atoms of charge −2": {"vertical_level_eV": 0.46, "relaxation_energy_eV": 0.38}, "eV in a cell of twice the area": 0.98}}], "U = E(q+1) + E(q−1) − 2E(q), in eV, by q": {"+1": {"HSE06": 0.64, "HISS": 0.86, "TASK": 0.73, "r²SCAN": 0.61}, "0": {"HSE06": 0.34, "HISS": 0.28, "TASK": -0.38, "r²SCAN": 0.13}, "−1": {"HSE06": -0.15, "HISS": 0.0, "TASK": 0.57, "r²SCAN": 0.03}}, "charge_states": [{"charge": "+2", "formation_energy_eV": {"HSE06": 2.27, "HISS": 2.18, "r²SCAN": 2.68}, "in_HSE06": {"net_spin_moment_mu_B": 0, "atoms": [{"atom": "Si101", "bonds_angstrom": {"O112": 1.642, "O105": 1.662, "O107": 1.67, "Si95": 2.397}, "bond_angles_degrees": [101.1, 104.3, 107.4, 110.7, 112.2, 119.6], "iao_charge": 1.42, "iao_charge_in_the_clean_stack": 1.02}, {"atom": "Si82", "bonds_angstrom": {"O107": 1.723, "Si76": 2.33, "Si91": 2.336, "Si73": 2.421}, "bond_angles_degrees": [102.9, 104.4, 104.7, 109.5, 111.1, 123.6], "iao_charge": 0.52, "iao_charge_in_the_clean_stack": -0.01}, {"atom": "Si85", "bonds_angstrom": {"Si93": 2.31, "Si77": 2.325, "Si74": 2.332}, "bond_angles_degrees": [115.6, 119.4, 119.7], "iao_charge": 0.23, "iao_charge_in_the_clean_stack": 0.01}, {"atom": "Si98", "bonds_angstrom": {"O109": 1.567, "Si89": 2.334, "Si97": 2.351}, "bond_angles_degrees": [112.2, 119.8, 120.1], "iao_charge": 0.87, "iao_charge_in_the_clean_stack": 1.04}, {"atom": "Si97", "bonds_angstrom": {"H108": 1.475, "Si91": 2.309, "Si94": 2.316, "Si98": 2.351}, "bond_angles_degrees": [92.1, 104.1, 112.0, 113.2, 116.1, 117.3], "iao_charge": 0.04, "iao_charge_in_the_clean_stack": 0.65}, {"atom": "O107", "bonds_angstrom": {"Si101": 1.67, "Si82": 1.723}, "bond_angles_degrees": [135.2], "iao_charge": -0.89, "iao_charge_in_the_clean_stack": -0.9}], "distances_across_the_defect_angstrom": {"Si101–Si82": 3.14, "Si82–Si98": 3.72, "Si101–Si98": 4.11, "Si82–Si85": 4.2, "Si101–Si85": 4.25, "Si85–Si98": 5.13}, "new_bonds_angstrom": {"Si82–O107": 1.72, "Si97–Si98": 2.35, "Si101–O107": 1.67}, "broken_bonds_angstrom": {"Si97–O107": 3.75, "Si98–O107": 3.2}, "largest_move_of_a_host_atom_angstrom": {"within 5 Å": 3.44, "beyond": 0.29}, "localised_orbitals": [{"eV": 0.24, "spin": "both", "filling": 0.0, "share_on_the_near_atoms": 0.6, "largest_shares": {"Si85": 0.37}}, {"eV": 0.62, "spin": "both", "filling": 0.0, "share_on_the_near_atoms": 0.62, "largest_shares": {"Si98": 0.28, "O109": 0.05, "Si89": 0.05, "Si97": 0.05}}], "included_correction_for_periodic_images_eV": 0.1, "near_atoms_angstrom": {"O107": [0.05, -0.81, -0.06], "Si101": [1.01, -1.49, 1.13], "Si82": [-0.96, -1.42, -1.32], "O112": [1.32, -0.45, 2.36], "Si98": [-2.32, 0.92, 1.23], "Si85": [1.9, 1.65, -1.59], "O105": [0.1, -2.64, 1.9], "O109": [-1.99, 1.18, 2.74], "Si73": [-2.34, -0.02, -2.73], "Si91": [-2.48, -2.77, -0.17], "Si89": [-2.6, 2.72, -0.23], "Si97": [-3.56, -1.05, 0.92], "Si95": [2.82, -2.72, 0.14], "Si76": [0.28, -2.72, -2.81], "Si74": [0.24, 2.78, -2.77], "Si77": [2.96, -0.07, -2.76], "Si93": [3.02, 2.73, 0.12], "H108": [-3.98, -1.43, 2.28], "Si94": [-5.21, 0.08, -0.27]}}, "change of HSE06's formation energy in a cell of twice the area, eV": 0.03, "higher_forms_without_the_electronic_search": {"r²SCAN": [{"eV_higher": 0.41, "net_spin_moment_mu_B": 0, "new_bonds_angstrom": {"Si98–Si101": 2.42, "Si101–O220": 1.71, "O154–Si219": 1.59}, "broken_bonds_angstrom": {"Si95–Si101": 4.67, "O154–Si156": 2.53, "Si219–O220": 2.99}}, {"eV_higher": 0.97, "net_spin_moment_mu_B": 0}, {"eV_higher": 1.26, "net_spin_moment_mu_B": 0, "new_bonds_angstrom": {"Si82–O105": 1.9, "Si85–Si101": 2.57}, "broken_bonds_angstrom": {"O105–Hf196": 4.42, "O107–Hf172": 3.26, "O111–Hf178": 3.93}}, {"eV_higher": 1.47, "net_spin_moment_mu_B": 0, "new_bonds_angstrom": {"Si98–O112": 1.69, "Si101–Si219": 2.44}, "broken_bonds_angstrom": {"O112–Si219": 3.26}}]}}, {"charge": "+1", "formation_energy_eV": {"HSE06": 2.29, "HISS": 2.26, "r²SCAN": 2.49}, "in_HSE06": {"net_spin_moment_mu_B": 1, "atoms": [{"atom": "Si101", "bonds_angstrom": {"O112": 1.644, "O107": 1.656, "O105": 1.679, "Si95": 2.398}, "bond_angles_degrees": [100.4, 105.4, 105.8, 111.5, 112.2, 119.6], "iao_charge": 1.41, "iao_charge_in_the_clean_stack": 1.02}, {"atom": "Si82", "bonds_angstrom": {"O107": 1.716, "Si91": 2.329, "Si76": 2.33, "Si73": 2.425}, "bond_angles_degrees": [99.4, 104.6, 104.8, 109.9, 112.0, 125.2], "iao_charge": 0.52, "iao_charge_in_the_clean_stack": -0.01}, {"atom": "Si85", "bonds_angstrom": {"Si74": 2.331, "Si77": 2.335, "Si93": 2.342}, "bond_angles_degrees": [111.2, 112.5, 113.7], "iao_charge": -0.04, "iao_charge_in_the_clean_stack": 0.01}, {"atom": "Si98", "bonds_angstrom": {"O109": 1.573, "Si89": 2.328, "Si97": 2.351}, "bond_angles_degrees": [111.3, 120.0, 120.2], "iao_charge": 0.86, "iao_charge_in_the_clean_stack": 1.04}, {"atom": "Si97", "bonds_angstrom": {"H108": 1.476, "Si91": 2.31, "Si94": 2.317, "Si98": 2.351}, "bond_angles_degrees": [92.4, 103.5, 111.5, 113.2, 116.0, 118.1], "iao_charge": 0.04, "iao_charge_in_the_clean_stack": 0.65}, {"atom": "O107", "bonds_angstrom": {"Si101": 1.656, "Si82": 1.716}, "bond_angles_degrees": [138.7], "iao_charge": -0.88, "iao_charge_in_the_clean_stack": -0.9}], "distances_across_the_defect_angstrom": {"Si101–Si82": 3.15, "Si82–Si98": 3.7, "Si82–Si85": 3.92, "Si101–Si85": 4.01, "Si101–Si98": 4.12, "Si85–Si98": 4.81}, "new_bonds_angstrom": {"Si82–O107": 1.72, "Si97–Si98": 2.35, "Si101–O107": 1.66}, "broken_bonds_angstrom": {"Si97–O107": 3.66, "Si98–O107": 3.16}, "largest_move_of_a_host_atom_angstrom": {"within 5 Å": 3.38, "beyond": 0.27}, "hirshfeld_spins": {"Si85": 0.53}, "hyperfine_couplings_MHz": [{"atom": "Si85", "isotope": "Si-29", "isotropic": -238.1, "principal_values": [-373.5, -170.5, -170.3]}, {"atom": "Si88", "isotope": "Si-29", "isotropic": -35.2, "principal_values": [-46.4, -30.3, -28.8]}, {"atom": "Si71", "isotope": "Si-29", "isotropic": -27.8, "principal_values": [-37.3, -23.5, -22.6]}, {"atom": "Si77", "isotope": "Si-29", "isotropic": 8.6, "principal_values": [5.5, 9.4, 11.0]}], "localised_orbitals": [{"eV": 0.81, "spin": "down", "filling": 0.0, "share_on_the_near_atoms": 0.65, "largest_shares": {"Si98": 0.28, "Si85": 0.06, "Si89": 0.05, "O109": 0.05}}, {"eV": 0.86, "spin": "up", "filling": 0.0, "share_on_the_near_atoms": 0.63, "largest_shares": {"Si98": 0.31, "O109": 0.05, "Si89": 0.05, "Si97": 0.05}}, {"eV": 1.18, "spin": "down", "filling": 0.0, "share_on_the_near_atoms": 0.6, "largest_shares": {"Si85": 0.32}}], "included_correction_for_periodic_images_eV": 0.03, "near_atoms_angstrom": {"O107": [-0.01, -0.89, 0.01], "Si101": [1.01, -1.52, 1.15], "Si82": [-0.96, -1.43, -1.31], "Si85": [1.68, 1.47, -1.43], "O112": [1.32, -0.46, 2.37], "Si98": [-2.31, 0.92, 1.21], "O105": [0.11, -2.68, 1.98], "O109": [-2.0, 1.17, 2.73], "Si73": [-2.33, -0.01, -2.72], "Si91": [-2.47, -2.78, -0.17], "Si89": [-2.59, 2.72, -0.23], "Si97": [-3.56, -1.04, 0.9], "Si74": [0.27, 2.76, -2.75], "Si76": [0.28, -2.72, -2.8], "Si95": [2.82, -2.73, 0.14], "Si77": [2.93, -0.02, -2.73], "Si93": [3.02, 2.72, 0.03], "H108": [-3.96, -1.42, 2.27], "Si94": [-5.22, 0.08, -0.26]}}, "change of HSE06's formation energy in a cell of twice the area, eV": 0.03, "higher_forms_without_the_electronic_search": {"r²SCAN": [{"eV_higher": 0.51, "net_spin_moment_mu_B": 1, "new_bonds_angstrom": {"Si98–Si101": 2.43, "Si101–O220": 1.72, "O154–Si219": 1.6}, "broken_bonds_angstrom": {"Si95–Si101": 4.47, "O154–Si156": 2.5, "Si219–O220": 2.98}}, {"eV_higher": 0.87, "net_spin_moment_mu_B": 1}, {"eV_higher": 1.28, "net_spin_moment_mu_B": 1, "new_bonds_angstrom": {"Si98–O112": 1.68, "Si101–Si219": 2.43}, "broken_bonds_angstrom": {"O112–Si219": 3.18}}, {"eV_higher": 1.6, "net_spin_moment_mu_B": 1, "new_bonds_angstrom": {"Si82–O105": 1.89, "Si85–Si101": 2.56}, "broken_bonds_angstrom": {"O105–Hf196": 4.4, "O111–Hf178": 3.9}}, {"eV_higher": 1.94, "net_spin_moment_mu_B": 1}]}}, {"charge": "0", "formation_energy_eV": {"HSE06": 2.94, "HISS": 3.21, "r²SCAN": 2.92}, "in_HSE06": {"net_spin_moment_mu_B": 0, "atoms": [{"atom": "Si101", "bonds_angstrom": {"O107": 1.636, "O112": 1.646, "O105": 1.697, "Si95": 2.392}, "bond_angles_degrees": [99.8, 102.5, 106.7, 112.1, 113.4, 119.7], "iao_charge": 1.4, "iao_charge_in_the_clean_stack": 1.02}, {"atom": "Si82", "bonds_angstrom": {"O107": 1.704, "Si76": 2.327, "Si91": 2.33, "Si73": 2.426}, "bond_angles_degrees": [94.1, 104.5, 105.4, 110.5, 112.3, 128.7], "iao_charge": 0.51, "iao_charge_in_the_clean_stack": -0.01}, {"atom": "Si85", "bonds_angstrom": {"Si74": 2.339, "Si77": 2.366, "Si93": 2.373}, "bond_angles_degrees": [102.1, 103.0, 105.7], "iao_charge": -0.28, "iao_charge_in_the_clean_stack": 0.01}, {"atom": "Si98", "bonds_angstrom": {"O109": 1.587, "Si89": 2.318, "Si97": 2.358}, "bond_angles_degrees": [108.6, 118.9, 120.5], "iao_charge": 0.82, "iao_charge_in_the_clean_stack": 1.04}, {"atom": "Si97", "bonds_angstrom": {"H108": 1.477, "Si91": 2.309, "Si94": 2.318, "Si98": 2.358}, "bond_angles_degrees": [94.1, 102.2, 110.9, 112.6, 116.5, 118.6], "iao_charge": 0.03, "iao_charge_in_the_clean_stack": 0.65}, {"atom": "O107", "bonds_angstrom": {"Si101": 1.636, "Si82": 1.704}, "bond_angles_degrees": [144.9], "iao_charge": -0.89, "iao_charge_in_the_clean_stack": -0.9}], "distances_across_the_defect_angstrom": {"Si101–Si82": 3.18, "Si82–Si98": 3.64, "Si82–Si85": 3.64, "Si101–Si85": 3.78, "Si101–Si98": 4.09, "Si85–Si98": 4.37}, "new_bonds_angstrom": {"Si82–O107": 1.7, "Si97–Si98": 2.36, "Si101–O107": 1.64}, "broken_bonds_angstrom": {"Si97–O107": 3.52, "Si98–O107": 3.09}, "largest_move_of_a_host_atom_angstrom": {"within 5 Å": 3.32, "beyond": 0.24}, "localised_orbitals": [{"eV": 0.29, "spin": "both", "filling": 1.0, "share_on_the_near_atoms": 0.68, "largest_shares": {"Si85": 0.37, "Si74": 0.06}}, {"eV": 1.21, "spin": "both", "filling": 0.0, "share_on_the_near_atoms": 0.64, "largest_shares": {"Si98": 0.3, "Si89": 0.05, "O109": 0.05, "Si97": 0.05}}], "included_correction_for_periodic_images_eV": -0.03, "near_atoms_angstrom": {"O107": [-0.08, -1.04, 0.1], "Si82": [-0.96, -1.44, -1.31], "Si101": [1.02, -1.58, 1.19], "Si85": [1.43, 1.31, -1.23], "Si98": [-2.21, 0.93, 1.16], "O112": [1.33, -0.49, 2.39], "O105": [0.14, -2.73, 2.06], "O109": [-1.96, 1.15, 2.71], "Si73": [-2.32, 0.0, -2.71], "Si91": [-2.47, -2.8, -0.17], "Si97": [-3.51, -1.01, 0.87], "Si89": [-2.58, 2.74, -0.24], "Si74": [0.33, 2.75, -2.71], "Si77": [2.86, 0.07, -2.66], "Si76": [0.3, -2.7, -2.81], "Si95": [2.83, -2.73, 0.14], "Si93": [2.97, 2.67, -0.04], "H108": [-3.87, -1.35, 2.26], "Si94": [-5.21, 0.09, -0.26]}}, "change of HSE06's formation energy in a cell of twice the area, eV": 0.04, "higher_forms_without_the_electronic_search": {"r²SCAN": [{"eV_higher": 0.41, "net_spin_moment_mu_B": 0, "new_bonds_angstrom": {"Si82–Si101": 2.59, "Si85–Si101": 2.46, "Si98–Si101": 2.39, "Hf193–O209": 2.45}, "broken_bonds_angstrom": {"Si95–Si101": 4.42, "Si101–O105": 3.33}}, {"eV_higher": 0.47, "net_spin_moment_mu_B": 0, "new_bonds_angstrom": {"Si98–O112": 1.68, "Si101–Si219": 2.33, "Si101–O220": 1.71, "O154–Si219": 1.6}, "broken_bonds_angstrom": {"Si95–Si101": 4.01, "O112–Si219": 3.55, "O154–Si156": 2.61, "Si219–O220": 2.83}}, {"eV_higher": 0.54, "net_spin_moment_mu_B": 0}, {"eV_higher": 1.01, "net_spin_moment_mu_B": 0, "broken_bonds_angstrom": {"Si95–Si101": 2.71}}]}}, {"charge": "−1", "formation_energy_eV": {"HSE06": 3.93, "HISS": 4.44, "r²SCAN": 3.47}, "in_HSE06": {"net_spin_moment_mu_B": 1, "atoms": [{"atom": "Si101", "bonds_angstrom": {"O112": 1.706, "Si98": 2.367, "Si85": 2.456, "Si82": 2.591}, "bond_angles_degrees": [92.0, 95.6, 100.0, 115.5, 117.9, 136.0], "iao_charge": 0.51, "iao_charge_in_the_clean_stack": 1.02}, {"atom": "Si82", "bonds_angstrom": {"Si91": 2.354, "Si76": 2.374, "Si73": 2.439, "Si101": 2.591}, "bond_angles_degrees": [99.8, 105.9, 106.7, 106.9, 114.0, 122.4], "iao_charge": -0.07, "iao_charge_in_the_clean_stack": -0.01}, {"atom": "Si85", "bonds_angstrom": {"Si93": 2.344, "Si77": 2.404, "Si74": 2.416, "Si101": 2.456}, "bond_angles_degrees": [103.1, 106.6, 106.9, 107.1, 114.7, 117.8], "iao_charge": -0.03, "iao_charge_in_the_clean_stack": 0.01}, {"atom": "Si98", "bonds_angstrom": {"O109": 1.61, "O107": 1.678, "Si89": 2.351, "Si101": 2.367}, "bond_angles_degrees": [97.9, 107.6, 111.6, 112.0, 112.5, 114.2], "iao_charge": 1.0, "iao_charge_in_the_clean_stack": 1.04}, {"atom": "Si95", "bonds_angstrom": {"Si87": 2.342, "Si104": 2.372, "Si86": 2.374}, "bond_angles_degrees": [95.7, 106.2, 127.2], "iao_charge": -0.06, "iao_charge_in_the_clean_stack": -0.12}, {"atom": "O105", "bonds_angstrom": {"Si100": 1.637, "Hf196": 2.058}, "bond_angles_degrees": [106.1], "iao_charge": -0.87, "iao_charge_in_the_clean_stack": -0.87}], "distances_across_the_defect_angstrom": {"Si101–Si98": 2.37, "Si101–Si85": 2.46, "Si101–Si82": 2.59, "Si82–Si85": 3.63, "Si82–Si98": 3.68, "Si85–Si98": 4.13}, "new_bonds_angstrom": {"Si82–Si101": 2.59, "Si85–Si101": 2.46, "Si98–Si101": 2.37, "Hf193–O209": 2.44}, "broken_bonds_angstrom": {"Si95–Si101": 4.05, "Si101–O105": 3.31}, "largest_move_of_a_host_atom_angstrom": {"within 5 Å": 1.98, "beyond": 0.68}, "hirshfeld_spins": {"Si95": 0.53}, "hyperfine_couplings_MHz": [{"atom": "Si95", "isotope": "Si-29", "isotropic": -230.9, "principal_values": [-360.1, -167.8, -164.7]}, {"atom": "Si80", "isotope": "Si-29", "isotropic": -26.1, "principal_values": [-36.9, -21.0, -20.3]}, {"atom": "Si96", "isotope": "Si-29", "isotropic": -16.2, "principal_values": [-24.7, -12.9, -11.1]}, {"atom": "Si86", "isotope": "Si-29", "isotropic": -12.5, "principal_values": [-18.8, -10.5, -8.2]}], "localised_orbitals": [{"eV": 1.27, "spin": "down", "filling": 0.0, "share_on_the_near_atoms": 0.67, "largest_shares": {"Si95": 0.32}}], "included_correction_for_periodic_images_eV": 0.05, "near_atoms_angstrom": {"Si101": [0.29, 0.1, 0.65], "Si82": [-0.92, -1.36, -1.12], "Si85": [1.58, 1.27, -1.07], "O112": [1.1, -0.18, 2.12], "Si98": [-1.68, 1.15, 1.46], "O107": [-2.77, -0.06, 1.87], "Si73": [-2.32, -0.09, -2.66], "O105": [0.14, -2.77, 2.3], "Si91": [-2.38, -2.78, 0.06], "Si74": [0.27, 2.64, -2.56], "Si89": [-2.55, 2.67, -0.1], "O109": [-1.47, 1.76, 2.94], "Si76": [0.26, -2.72, -2.67], "Si77": [2.9, -0.07, -2.58], "Si97": [-3.72, -1.21, 1.12], "Si93": [3.06, 2.7, 0.04], "Si95": [2.97, -2.88, 0.06], "Si100": [-0.8, -3.85, 1.5], "Si87": [1.62, -4.12, -1.39], "Si86": [4.3, -1.47, -1.31], "Hf196": [-0.45, -2.84, 4.27], "Si104": [3.7, -4.74, 1.34]}}, "change of HSE06's formation energy in a cell of twice the area, eV": 0.21, "higher_forms_without_the_electronic_search": {"HSE06": [{"eV_higher": 0.09, "net_spin_moment_mu_B": 1, "new_bonds_angstrom": {"Si82–O107": 1.69, "Si97–Si98": 2.38, "Si101–O107": 1.62}, "broken_bonds_angstrom": {"Si97–O107": 3.57, "Si98–O107": 3.05}}], "r²SCAN": [{"eV_higher": 0.24, "net_spin_moment_mu_B": 1, "new_bonds_angstrom": {"Si82–O107": 1.69, "Si97–Si98": 2.39, "Si101–O107": 1.62}, "broken_bonds_angstrom": {"Si97–O107": 3.56, "Si98–O107": 3.06, "O107–Hf172": 5.46}}, {"eV_higher": 0.51, "net_spin_moment_mu_B": 1, "new_bonds_angstrom": {"Si82–Si101": 2.6, "Si85–Si101": 2.5, "Hf193–O209": 2.41}, "broken_bonds_angstrom": {"Si101–O105": 2.91}}, {"eV_higher": 0.6, "net_spin_moment_mu_B": 1, "new_bonds_angstrom": {"Si82–Si101": 2.63, "Hf193–O209": 2.54}}, {"eV_higher": 0.64, "net_spin_moment_mu_B": 1, "broken_bonds_angstrom": {"Si95–Si101": 2.8}}, {"eV_higher": 0.68, "net_spin_moment_mu_B": 1, "new_bonds_angstrom": {"Si98–O112": 1.66, "Si101–Si219": 2.41}, "broken_bonds_angstrom": {"O112–Si219": 3.0}}, {"eV_higher": 0.95, "net_spin_moment_mu_B": 1, "new_bonds_angstrom": {"Si98–Si101": 2.41, "Si101–O220": 1.75, "O154–Si219": 1.6}, "broken_bonds_angstrom": {"Si95–Si101": 4.12, "O154–Si156": 2.45, "Si219–O220": 2.94}}]}}, {"charge": "−2", "formation_energy_eV": {"HSE06": 4.77, "HISS": 5.67, "r²SCAN": 4.06}, "in_HSE06": {"net_spin_moment_mu_B": 0, "atoms": [{"atom": "Si101", "bonds_angstrom": {"O112": 1.718, "Si98": 2.392, "Si85": 2.454, "Si82": 2.578}, "bond_angles_degrees": [91.4, 93.5, 96.4, 113.8, 116.7, 142.8], "iao_charge": 0.5, "iao_charge_in_the_clean_stack": 1.02}, {"atom": "Si82", "bonds_angstrom": {"Si91": 2.358, "Si76": 2.37, "Si73": 2.432, "Si101": 2.578}, "bond_angles_degrees": [100.8, 104.9, 105.9, 106.3, 117.5, 120.1], "iao_charge": -0.07, "iao_charge_in_the_clean_stack": -0.01}, {"atom": "Si85", "bonds_angstrom": {"Si93": 2.354, "Si77": 2.405, "Si74": 2.42, "Si101": 2.454}, "bond_angles_degrees": [103.5, 105.2, 106.9, 107.6, 115.5, 117.3], "iao_charge": -0.03, "iao_charge_in_the_clean_stack": 0.01}, {"atom": "Si98", "bonds_angstrom": {"O109": 1.622, "O107": 1.688, "Si89": 2.375, "Si101": 2.392}, "bond_angles_degrees": [96.4, 108.9, 110.7, 111.6, 113.6, 114.2], "iao_charge": 0.97, "iao_charge_in_the_clean_stack": 1.04}, {"atom": "Si95", "bonds_angstrom": {"Si87": 2.364, "Si86": 2.392, "Si104": 2.428}, "bond_angles_degrees": [88.2, 99.1, 113.3], "iao_charge": -0.25, "iao_charge_in_the_clean_stack": -0.12}, {"atom": "O105", "bonds_angstrom": {"Si100": 1.642, "Hf196": 2.029}, "bond_angles_degrees": [107.4], "iao_charge": -0.85, "iao_charge_in_the_clean_stack": -0.87}], "distances_across_the_defect_angstrom": {"Si101–Si98": 2.39, "Si101–Si85": 2.45, "Si101–Si82": 2.58, "Si82–Si85": 3.6, "Si82–Si98": 3.62, "Si85–Si98": 4.06}, "new_bonds_angstrom": {"Si82–Si101": 2.58, "Si85–Si101": 2.45, "Si98–Si101": 2.39, "Hf152–O212": 2.63, "Hf193–O209": 2.41}, "broken_bonds_angstrom": {"Si95–Si101": 3.53, "Si101–O105": 3.21}, "largest_move_of_a_host_atom_angstrom": {"within 5 Å": 1.85, "beyond": 0.71}, "included_correction_for_periodic_images_eV": 0.12, "near_atoms_angstrom": {"Si101": [0.37, -0.02, 0.65], "Si82": [-0.91, -1.35, -1.14], "Si85": [1.59, 1.24, -1.07], "Si98": [-1.6, 1.09, 1.44], "O112": [1.14, -0.17, 2.18], "O107": [-2.74, -0.08, 1.88], "Si73": [-2.33, -0.1, -2.67], "O105": [0.1, -2.75, 2.32], "Si91": [-2.37, -2.77, 0.03], "Si89": [-2.52, 2.64, -0.09], "Si74": [0.29, 2.64, -2.55], "O109": [-1.43, 1.73, 2.92], "Si95": [2.72, -2.62, 0.21], "Si76": [0.27, -2.73, -2.67], "Si77": [2.93, -0.08, -2.57], "Si97": [-3.71, -1.2, 1.11], "Si93": [3.06, 2.71, 0.03], "Si100": [-0.81, -3.84, 1.49], "Si87": [1.66, -4.06, -1.34], "Si86": [4.26, -1.53, -1.27], "Hf196": [-0.47, -2.83, 4.26], "Si104": [3.65, -4.59, 1.28]}}, "change of HSE06's formation energy in a cell of twice the area, eV": 0.35, "higher_forms_without_the_electronic_search": {"r²SCAN": [{"eV_higher": 0.15, "net_spin_moment_mu_B": 0, "new_bonds_angstrom": {"Si82–Si101": 2.41, "Si85–Si101": 2.4, "Si89–Si101": 2.5, "Si98–Si101": 2.3, "Si98–O112": 1.67, "Hf152–O212": 2.56}, "broken_bonds_angstrom": {"Si89–Si98": 3.48, "Si95–Si101": 4.89, "Si101–O105": 4.29, "Si101–O112": 3.2, "O107–Hf172": 3.11}}, {"eV_higher": 1.04, "net_spin_moment_mu_B": 0, "new_bonds_angstrom": {"Si82–Si101": 2.5, "Hf193–O209": 2.43}, "broken_bonds_angstrom": {"Si73–Si82": 2.66, "Si76–Si82": 2.64}}, {"eV_higher": 1.13, "net_spin_moment_mu_B": 0, "new_bonds_angstrom": {"Si82–O107": 1.69, "Si97–Si98": 2.48, "Si101–O107": 1.62, "Hf152–O212": 2.6}, "broken_bonds_angstrom": {"Si97–O107": 3.43, "Si98–O107": 3.04, "O107–Hf172": 5.59}}, {"eV_higher": 1.64, "net_spin_moment_mu_B": 0, "new_bonds_angstrom": {"Si101–Hf196": 2.92, "Hf193–O209": 2.51}, "broken_bonds_angstrom": {"O105–Hf196": 3.28}}, {"eV_higher": 1.71, "net_spin_moment_mu_B": 0, "new_bonds_angstrom": {"Si98–Si101": 2.39, "Si101–O220": 1.78, "O154–Si219": 1.6, "Hf193–O209": 2.49}, "broken_bonds_angstrom": {"Si95–Si101": 4.07, "O154–Si156": 2.44, "Si219–O220": 2.93}}]}}], "charges_tried_and_not_held": {"r²SCAN": {"+4": "a hole lay in the stack's own filled states, wholly or in part", "+3": "a hole lay in the stack's own filled states, wholly or in part", "−3": "an electron lay in the stack's own empty states, wholly or in part", "−4": "an electron lay in the stack's own empty states, wholly or in part"}}, "agreement_of_the_functionals": {"formation_energies_of_one_sign": "5 of 5"}, "run_times": ["r²SCAN relaxation in our DFT code (234 atoms): 97 s on 16 vCPUs (AMD EPYC).", "search of the defect's forms with the learned potential PET-MAD, 2 runs (233 atoms): 453 to 471 s each on 16 vCPUs (AMD EPYC).", "r²SCAN single point with a search for lower states in our DFT code (234 atoms): 191 s on 16 vCPUs (AMD EPYC).", "r²SCAN rough single points on the proposed forms in our DFT code, 6 runs (233 atoms): 83 to 185 s each on 16 vCPUs (AMD EPYC, AMD EPYC 9755, Intel Xeon).", "r²SCAN relaxation in our DFT code, 80 runs (233 to 234 atoms): 12 to 49 s each on one H100.", "relaxations with a learned potential, and not DFT, 10 runs (233 atoms): 7 to 14 s each on one shared H100.", "r²SCAN single point with a search for lower states in our DFT code, 12 runs (233 atoms): 14 to 45 s each on one H100.", "HSE06 relaxation in our DFT code (234 atoms): 419 s on 16 vCPUs (AMD EPYC).", "HSE06 single point with a search for lower states in our DFT code (234 atoms): 46 s on one H200.", "HSE06 relaxation in our DFT code, 11 runs (233 to 467 atoms): 17 to 101 s each on one H100.", "HSE06 single point with a search for lower states in our DFT code, 12 runs (233 atoms): 41 to 65 s each on one H100.", "HISS single point with a search for lower states in our DFT code, 6 runs (233 to 234 atoms): 57 to 94 s each on one H100.", "TASK single point with a search for lower states in our DFT code, 5 runs (233 atoms): 14 to 23 s each on one H100.", "TASK single point with a search for lower states in our DFT code (234 atoms): 209 s on 16 vCPUs (AMD EPYC).", "HSE06 relaxation in our DFT code (468 atoms): 43 s on one H200."]}